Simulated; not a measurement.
{"formula": "Dy7Ir2Te2", "space_group": "Imm2", "property": "orbital make-up of the electronic states", "method": {"name": "r²SCAN, with Löwdin's projections of the states", "program": "our DFT code", "known_error": "In our tests on 61 crystals, our DFT code and VASP agreed within 0.05 eV on a centre and 1 point on a share nine times in ten, but another choice of orbitals often changes a share by 10 to 60% of itself, and typically moves a centre by 0.1 eV, or by 0.3 for an early metal's d and 0.7 for a metal's p."}, "notes": ["Our DFT code projects the states on free atoms' orbitals, made orthogonal by Löwdin's method, and our own script averages over energy, so counts and shares are approximate.", "A shell's centre is the mean energy of the middle 80% of its filled states, over all its element's atoms, and its marks are the means around their 10% and 90% points. Its count includes its share of the bonds, so a formally empty shell has one too.", "Energies are from the Fermi level, and states are counted down to −12 eV, or −17 for Dy 5d, Te 5s and Te 5p. A shell may have gaps between its marks, so its centre is a mean and needn't be a level. Weight in a distant band can pull a mark far out, and the centre too.", "Densities of states are of both spins, and are converged to about 5%, except beside narrow peaks and in dips. Those at the Fermi level are averaged over about 0.1 eV, so beside a steep edge they take in its tail.", "The rest of the states lies in shells that aren't named, such as most elements' outer s, or in no orbital, as between the atoms. Most metals' empty p shells aren't projected on, so their neighbours' counts and shares take in part of that weight.", "The d shell of Dy is wide enough to take in part of the neighbours' states, so its weight in the filled states and at the Fermi level can be too high.", "These states are calculated without spin–orbit coupling, which would split Ir 5d and Te 5p.", "The remaining notes are on the crystal's structure and ground state.", "Dy is calculated as trivalent, with its 4f electrons held in the core, so their moment and levels are left out. Its PAW file is pslibrary's, regenerated with an added f projector that was set by agreement with VASP.", "The ground state's values with spin–orbit coupling are our DFT code's without it, plus the changes that VASP finds in r²SCAN, since our DFT code can't add it with our PAW files that hold 4f electrons in the core."], "values": {"filled_shells": {"Dy 5d": {"electrons_per_atom": 2.1, "centre_eV": -2.11, "lower_mark_eV": -4.9, "upper_mark_eV": -0.3}, "Ir 5d": {"electrons_per_atom": 8.0, "centre_eV": -2.74, "lower_mark_eV": -3.3, "upper_mark_eV": -2.1}, "Te 5s": {"electrons_per_atom": 1.6, "centre_eV": -12.29, "lower_mark_eV": -12.7, "upper_mark_eV": -10.9}, "Te 5p": {"electrons_per_atom": 4.5, "centre_eV": -3.99, "lower_mark_eV": -5.2, "upper_mark_eV": -2.1}}, "states_at_the_fermi_level_per_eV_per_atom": 0.59, "mean_states_per_eV_per_atom_in_ranges_from_the_fermi_level": {"−1.5 to 0 eV": 0.61, "−0.3 to 0 eV": 0.74, "0 to 0.3 eV": 0.68, "0 to 1.5 eV": 0.79}, "shares_at_the_fermi_level_percent": {"Dy 5d": 76, "Ir 5d": 7, "Te 5p": 2, "the rest": 15}, "states_at_the_fermi_level_per_eV_per_atom_of_its_element": {"Dy 5d": 0.7, "Ir 5d": 0.22, "Te 5s": 0.008, "Te 5p": 0.049}}, "structure": {"cell": {"a": 3.947, "b": 15.701, "c": 9.436}, "sites": [["Dy", "2a", 0, 0, 0], ["Dy", "4d", 0, 0.131, 0.4147], ["Dy", "4d", 0, 0.3148, 0.625], ["Dy", "4d", 0, 0.3536, 0.2682], ["Ir", "4d", 0, 0.2394, 0.9271], ["Te", "2a", 0, 0, 0.6627], ["Te", "2b", 0, 0.5, 0.7605]], "relaxed_in": "r²SCAN", "starting_structure": "a calculated one from the Materials Project"}, "ground_state": {"method": "r²SCAN", "program": "our DFT code", "energy_above_hull_meV_per_atom": 0, "magnetic_order_without_4f_moments": "none"}, "notes_on_the_results": {"notes": ["Within 1.5 eV of the Fermi level the density of states, per eV and atom and averaged over about 0.1 eV, is highest (0.98) at +1.35 eV. Within 1.5 eV of the Fermi level it is lowest (0.19) at the lower end of that range."]}, "run_times": {"this_property": ["Our DFT code, r²SCAN single point with density of states (11 atoms, 10×10×10 k-mesh, 18×18×18 k-mesh for the density of states): 5.1 min on 16 vCPUs (AMD EPYC)."]}}